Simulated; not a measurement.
{"formula": "Sr2CaCu4O8", "space_group": "Cmmm", "property": "electric field gradients and quadrupole couplings", "method": {"name": "r²SCAN", "program": "dft", "known_error": "In our tests on 74 crystals, 83 quadrupole couplings of various elements lay typically 10% from the measured ones, and within 25% four times in five, though small ones can be far off."}, "notes": ["The gradients are for atoms at rest. Vzz is the tensor's principal value of largest size. A coupling is the size of eQVzz/h, for the isotope's tabulated quadrupole moment Q (Stone, IAEA, INDC(NDS)-0833, 2021). A site's number counts its element's sites in the structure's order."], "caution": "Some of these results are doubtful; see the notes after them.", "values": {"sites": {"Sr": {"Vzz_1e21_V_per_m2": 4.12, "asymmetry": 0.49, "isotope": "87Sr", "quadrupole_coupling_size_MHz": 30.4, "highest_NQR_line_MHz": 4.97}, "Ca": {"Vzz_1e21_V_per_m2": -2.12, "asymmetry": 0.08, "isotope": "43Ca", "quadrupole_coupling_size_MHz": 2.09, "highest_NQR_line_MHz": 0.447}, "Cu1": {"Vzz_1e21_V_per_m2": -6.62, "asymmetry": 0.77, "Vzz_axis": "along c", "isotope": "63Cu", "quadrupole_coupling_size_MHz": 35.2, "highest_NQR_line_MHz": 19.3}, "Cu2": {"Vzz_1e21_V_per_m2": -8.13, "asymmetry": 0.12, "Vzz_axis": "along b", "isotope": "63Cu", "quadrupole_coupling_size_MHz": 43.2, "highest_NQR_line_MHz": 21.7}, "O1": {"Vzz_1e21_V_per_m2": 15.4, "asymmetry": 0.27, "isotope": "17O", "quadrupole_coupling_size_MHz": 9.55, "highest_NQR_line_MHz": 2.82}, "O2": {"Vzz_1e21_V_per_m2": 15.5, "asymmetry": 0.27, "isotope": "17O", "quadrupole_coupling_size_MHz": 9.59, "highest_NQR_line_MHz": 2.84}, "O3": {"Vzz_1e21_V_per_m2": 11.1, "asymmetry": 0.95, "isotope": "17O", "quadrupole_coupling_size_MHz": 6.9, "highest_NQR_line_MHz": 1.84}, "O4": {"Vzz_1e21_V_per_m2": 12.9, "asymmetry": 0.21, "isotope": "17O", "quadrupole_coupling_size_MHz": 8.01, "highest_NQR_line_MHz": 2.38}}}, "structure": {"cell": {"a": 3.779, "b": 26.743, "c": 3.727}, "sites": [["Sr", "4i", 0, 0.1309, 0], ["Ca", "2a", 0, 0, 0], ["Cu", "4j", 0, 0.2879, 0.5], ["Cu", "4j", 0, 0.4364, 0.5], ["O", "4i", 0, 0.4421, 0], ["O", "4j", 0, 0.0585, 0.5], ["O", "4j", 0, 0.2176, 0.5], ["O", "4j", 0, 0.3553, 0.5]], "relaxed_in": "r²SCAN", "starting_structure": "a calculated one, made by putting other elements into a structure from the Materials Project or the Crystallography Open Database and relaxing it with the learned potential PET-OMat"}, "ground_state": {"method": "r²SCAN", "program": "dft", "energy_above_hull_meV_per_atom": 23, "magnetic_order": "none", "kind_of_order_is_decided_in_this_method": false}, "notes_on_the_results": {"notes": ["By Löwdin's projections, Cu1's d orbitals hold 9.26 electrons, and dxy + dx²−y² − (dxz + dyz)/2 − dz² is −0.57, with z along the axis of Vzz; Cu2's d orbitals hold 9.24 electrons, and dxy + dx²−y² − (dxz + dyz)/2 − dz² is −0.46, with z along the axis of Vzz. These counts move charge from anions to cations, so they compare only between sites with like neighbours, and to about 0.03 electron. A positive imbalance makes Vzz more positive, but uneven p orbitals, which aren't counted, often outweigh it.", "At Sr, Ca, O1, O2, O3 and O4, a coarser mesh of k-points may change the gradient by up to a quarter, or by 0.04 × 10²¹ V/m² where it is small.", "Where the asymmetry is near 1, Vzz's sign and axis say little.", "The remaining notes are on the crystal's structure and ground state.", "The magnetic order is undecided, since the lowest states are too close to rank with confidence.", "By the formula's charges, there are holes on its Cu or its anions, which r²SCAN may spread too far. So the real crystal may have moments or a gap, as most other salts with such holes do in our calculations."]}, "run_times": {"this_property": ["r²SCAN single point with electric field gradients, 2 runs (15 atoms): 11 s (448 k-points) and 16 s (1,008 k-points) on 16 vCPUs (AMD EPYC).", "r²SCAN single point (15 atoms, 448 k-points): 17 s on 16 vCPUs (AMD EPYC).", "Together these used 12 vCPU-minutes."]}}